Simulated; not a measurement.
{"formula": "NiCr2Te6", "space_group": "P-31m", "property": "electric field gradients and quadrupole couplings", "method": {"name": "r²SCAN+rVV10", "program": "our DFT code", "known_error": "In our tests on 74 crystals, none a known magnet or with a U, 83 quadrupole couplings lay typically 10% from the measured ones, but small ones can be far off, and in four salts with nearly degenerate d orbitals Fe's Mössbauer splittings were mostly 1.6 to 3 times too large."}, "notes": ["The gradients are for atoms at rest. Vzz is the tensor's principal value of largest size. A coupling is the size of eQVzz/h, for the isotope's tabulated quadrupole moment Q (Stone, IAEA, INDC(NDS)-0833, 2021).", "Spin–orbit coupling is left out, which can move the gradients at and beside Te. In our tests it moved some heavy elements' by next to nothing, and Bi's in Bi₂Se₃ by over half.", "The gradient at Ni is less sure than the known error says. In our repeats of gradients over 0.3 × 10²¹ V/m² that passed our other checks, our DFT code's and VASP's sizes differed by over a quarter at 17 of 48 sites of Ni and 12 of 44 of Ir, against 4% of all others.", "The gradients are those of the magnetic state, whose order, uneven filling of the orbitals or slight distortion can give a site a gradient or an asymmetry that the structure's symmetry forbids. Where it makes a site's atoms differ, the largest is given. An NQR line leaves out the hyperfine field of that order, which would split it.", "The remaining notes are on the crystal's structure and ground state.", "r²SCAN+rVV10 can give a metal moments that are too large, or that the real one lacks, and can choose the wrong order."], "caution": "Some of these results are doubtful; see the notes after them.", "values": {"sites": {"Ni": {"Vzz_1e21_V_per_m2": 1.02, "asymmetry": 0.0, "isotope": "61Ni", "quadrupole_coupling_size_MHz": 4.0, "highest_NQR_line_MHz": 2.0}, "Cr": {"Vzz_1e21_V_per_m2": 0.9, "asymmetry": 0.0, "Vzz_axis": "along c", "isotope": "53Cr", "quadrupole_coupling_size_MHz": 3.27, "highest_NQR_line_MHz": 1.63}, "Te": {"Vzz_1e21_V_per_m2": 25.3, "asymmetry": 0.09}}}, "structure": {"cell": {"a": 6.731, "c": 5.836}, "sites": [["Ni", "1a", 0, 0, 0], ["Cr", "2c", "1/3", "2/3", 0], ["Te", "6k", 0.3222, 0, 0.2447]], "relaxed_in": "r²SCAN+rVV10", "starting_structure": "a calculated one from the Alexandria database"}, "ground_state": {"method": "r²SCAN+rVV10", "program": "our DFT code", "energy_above_hull_meV_per_atom": 39, "magnetic_order": "antiferromagnetic"}, "notes_on_the_results": {"notes": ["By Löwdin's projections, Cr's d orbitals hold 4.94 electrons, and dxy + dx²−y² − (dxz + dyz)/2 − dz² is +0.02, with z along the axis of Vzz. These counts move charge from anions to cations, so they compare only between sites with like neighbours, and to about 0.03 electron. A positive imbalance makes Vzz more positive, but uneven p orbitals, which aren't counted, often outweigh it.", "At Ni and Te, a coarser mesh of k-points may change the gradient by up to a quarter, or by 0.04 × 10²¹ V/m² where it is small."]}, "run_times": {"this_property": ["Our DFT code, r²SCAN+rVV10 single point with electric field gradients, 2 runs (18 atoms, spin-polarised): 52 s (320 k-points) and 68 s (600 k-points) on 16 vCPUs (AMD EPYC).", "Our DFT code, r²SCAN+rVV10 single point (18 atoms, 320 k-points, spin-polarised): 67 s on 16 vCPUs (AMD EPYC).", "Together these used 50 vCPU-minutes."]}}